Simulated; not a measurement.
{"formula": "LaZn11Ga", "space_group": "C2/m", "property": "optical response and colour of a metal", "method": {"name": "r²SCAN", "program": "dft", "known_error": "In our tests on 21 metals, its reflectance near 633 nm missed the measured one by 4 percentage points in the median, but by 19 to 28 in copper, TiN and AuAl₂, and in an earlier test by 38 in VN."}, "notes": ["The spectrum is that of independent particles, without local fields or spin–orbit coupling. The free electrons' damping isn't calculated, but taken as 0.1 eV. The transitions between bands are smeared by 0.1 eV, and their lifetimes, which would smooth peaks and dips, are left out.", "A reflectance is a flat surface's at normal incidence, and the colour is that of its mirror reflection in daylight. They and ε are means over polarisations. The film is free-standing and has that mean ε, and the sunlight is AM1.5G. The sphere is far smaller than the wavelength, and a value for a range is a mean over photon energy.", "r²SCAN misplaces the f levels of La, so the transitions from or to them are unreliable.", "The lowest plasmon is taken as the first energy at which ε₁ rises through zero with an ε₂ under 2, or under 5 if that zero is sharp. The strongest peak of energy loss can lie far higher. Over 8 eV ε₁ often grazes zero, so the plasmon can be many eV wide, and another zero could have counted. Its energy hasn't been tested against measurement."], "values": {"unscreened_plasma_energy_of_free_electrons_eV": 5.63, "least_unscreened_plasma_energy_over_polarisations_eV": 5.0, "polarisation_of_plasmon_and_onset": "in the direction in which the crystal conducts best", "lowest_plasmon_eV": 12.39, "interband_onset_eV": null, "reflectance_percent": {"450 nm": 73, "550 nm": 75, "633 nm": 73, "650 nm": 73}, "permittivity_at_633_nm": {"ε1": -19, "ε2": 46}, "interband_ε2": {"0.5 eV": 56, "0.75 eV": 41, "1 eV": 42, "1.25 eV": 47, "1.5 eV": 57, "2 eV": 44, "3 eV": 14, "5 eV": 5.1}, "plasmonic_quality_−ε1/ε2_at_633_nm": 0.41, "colour_CIELAB": {"L*": 89, "a*": -1, "b*": 1, "C*": 2}, "sunlight_absorbed_by_an_opaque_piece_percent": 29, "daylight_through_a_10_nm_film_percent": 10, "width_of_hyperbolic_range_eV": 0.0, "absorption_of_a_small_sphere_in_water_um2_per_um3": {"400 to 700 nm": 8.2, "700 to 1350 nm": 2.6}, "mean_interband_ε2_from_800_to_2500_nm": 47}, "structure": {"cell": {"a": 5.228, "b": 12.605, "c": 6.795, "beta": 112.53}, "sites": [["La", "2a", 0, 0, 0], ["Zn", "2d", 0, 0.5, 0.5], ["Zn", "4e", 0.25, 0.25, 0], ["Zn", "8j", 0.1091, 0.3867, 0.223], ["Zn", "8j", 0.1913, 0.1801, 0.3563], ["Ga", "2c", 0, 0, 0.5]], "relaxed_in": "r²SCAN", "starting_structure": "a calculated one from the Alexandria database"}, "ground_state": {"method": "r²SCAN", "program": "dft", "energy_above_hull_meV_per_atom": 57, "magnetic_order": "none"}, "notes_on_the_results": {"notes": ["The free electrons' plasma energy is 5.63 eV (6.7 along a, 5.0 perpendicular to the ab plane and 5.0 along b). The plasmon is given for light polarised in the direction in which the crystal conducts best. That polarisation's ε₁ first rises through zero at 1.35 eV, but with an ε₂ of 42 that is too damped to count as a plasmon. The lowest zero that is sharp, or has little loss, is the plasmon at 12.39 eV.", "Up to 8 eV, the mean ε₂ of the transitions between bands has a local peak of 57 at 1.6 eV. For light polarised in the direction in which the crystal conducts best, the ε₂ of the transitions between bands is already over 1 at 0.3 eV, the lowest energy that is looked at, so no onset is given. A clear window, in which it stays under 1 just above the plasmon, is looked for only where the plasmon lies under 5 eV.", "At 633 nm, depending on the polarisation, the reflectance runs from 71 to 76%, a contrast of 5 points.", "The absorption of a small sphere of it in water has no strong, clear peak between 0.5 and 5 eV, but rises to 68 μm² per μm³ by 5 eV. The sphere's plasmon needs ε₁ near −3.5 and a small ε₂.", "From 0.77 eV to 1.35 eV, ε₁ is negative for one polarisation and positive for another, and that is the widest of several such stretches. But to count as hyperbolic it has to be larger in size than ε₂ in both, and no such range is 0.05 eV wide. Within that stretch it comes nearest at 1.10 eV, where ε is −16 + 38i along a and 19 + 47i perpendicular to the ab plane."]}, "run_times": {"this_property": ["r²SCAN single point with independent-particle optics (13 atoms, 375 k-points, 155 bands, k·p interpolation between the k-points): 79 s on 16 vCPUs (AMD EPYC)."]}}